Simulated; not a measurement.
{"title": "On SnF₄(001), Ga(CH₃)₃ hands one CH₃ to one Sn atom, and leaves with one of the surface's halogen atoms", "sort": "barrier of a ligand exchange", "process": "A model of a step in thermal atomic layer etching. Materials and reagents are varied systematically, so this pair needn't be a known or workable etch.", "equation": "F* + Ga(CH₃)₃ → CH₃* + GaF(CH₃)₂", "notation": "A star marks what is bound to the surface. Each gas is the one written molecule, though some would condense or form dimers, as those of Al and Ga do strongly.", "surface": "SnF₄(001). The reacting atom is one of the top Sn atoms, chosen for its low coordination. It starts with 6 F as neighbours, of which 2 F are terminal. Only paths that hand the ligand to that atom were searched.", "series": [{"series": "On fluorides and fluorinated surfaces, Ga(CH₃)₃ hands one CH₃ to a metal atom, and leaves with one of the surface's halogen atoms", "what_changes": "the surface", "here": "SnF₄(001)"}, {"series": "On SnF₄(001), a reagent hands one CH₃ to one Sn atom, and leaves with one of the surface's halogen atoms", "what_changes": "the reagent", "here": "Ga(CH₃)₃"}, {"series": "On SnF₄(001), M(CH₃)₃ hands one CH₃ to one Sn atom, and leaves with one of the surface's halogen atoms", "what_changes": "the central atom M", "here": "Ga"}, {"series": "On SnF₄(001), GaL₃ hands one L to one Sn atom, and leaves with one of the surface's halogen atoms", "what_changes": "the ligand L", "here": "CH₃"}], "method": {"slab": "The slab was cut from the crystal, at r²SCAN+rVV10's lattice, as a stoichiometric and nonpolar one whose ending the learned potential PET-MAD chose. Both its sides were relaxed in r²SCAN+rVV10 before its lowest atoms were held. For this record DFT relaxed all but the 40 held atoms of the slab's 150 (Sn₃₀F₁₂₀), in a periodic cell of 12.84 by 12.84 Å at 90° (1.65 nm²) that is 27.5 Å high.", "dft": "Plane-wave PAW DFT, with a cutoff of 570 eV (around which the plane waves fade out), the Γ point alone, Gaussian smearing of 0.02 eV and a dipole correction. Each gas is one molecule in a box, at the same cutoff. Structures were converged on r²SCAN+rVV10's own forces, to 0.03 eV/Å unless a doubt says otherwise, by our optimiser, in which a learned potential only chooses the next point. Each energy is then a single point with a search for lower electronic states, magnetic ones included. The values in HSE06-D3(BJ), rev-vdW-DF2 and RPBE are such single points on r²SCAN+rVV10's structures, and not those methods' own minima or saddles. RPBE has no dispersion term, so can put a state that dispersion binds, as it does a large adsorbed molecule, far too high.", "search": "Paths were searched with the potential PET-MAD (PET-MAD-S 1.6, learned from r²SCAN without spin), with D3(BJ) added. From 45 choices of reacting atoms it relaxed 224 poses with the bonds half made, tried to climb from 32 of them to saddles, and drove the bonds from 20 other starts, and found 11 paths, repeats included. The choices were of these sorts: Ga goes to a terminal F of the same Sn atom; Ga goes to a terminal F that isn't bonded to that Sn atom; Ga goes to a bridging F of the same Sn atom. 3 of the lowest paths were then tried in DFT. The record gives one that runs downhill from the gas if there is one, and otherwise the lowest, preferring those without side reactions. Each saddle has a negative curvature in DFT, and was followed down on both sides. A lower path, or another reaction altogether, may exist. Any barrier between the gas and the path's start wasn't searched for in DFT. Where a path's products lie above its saddle, it was ranked mostly by their energy in the potential. The potential also searched for deeper bound states, from about 30 starts in which the ligand had already passed.", "zero_point_terms": "They are harmonic, from the vibrations of 20 atoms at and around the reacting bonds, with all the others held.", "warnings": "The optimiser's points go through the program's interface for dynamics, which can warn of a trajectory's energy whenever the search jumps to an unrelated structure. A real change of electronic state at a given structure shows against its single point, and is then listed as a doubt."}, "known_errors": ["This sort missed our check against the temperatures at which chlorosilanes begin to exchange Cl for F on fluoride powders, which tests only an order. Over 14 cases, the path's highest point over the free reagent in r²SCAN+rVV10 put 16 of 22 like pairs (73%) in the measured order, where the mark was 75% and chance gives 50%. No other reagent or sort of surface was tested. Si(CH₃)₄, which doesn't react, lay above SiCl₄ on 5 of the 5 fluorides that have both values, where the mark was 5 of 6. No single step's measured barrier was found.", "A search with twice the effort and another seed led DFT to a highest saddle or a product over 0.1 eV lower in 8 of 28 repeated cases (by up to 1.19 eV), and to another sort of outcome in 3. On bare oxides alone, it found a lower one in 4 of 7. A finer k-mesh changed 14 cases' energies by 0.003 eV on average (0.4% of their mean size), and by at most 0.01.", "Molecules and crystals passed our check of the changes between like cases, against measured or tabulated enthalpies, which include the vibrations that these energies lack. r²SCAN+rVV10's mean errors, with their shares of the enthalpies' mean size, were 0.17 eV (5%) for 19 sublimations of halides, 0.10 eV (9%) for 13 gaseous dimers and adducts, 0.31 eV (33%) for 9 gas reactions that each exchange two to four F for Cl (half of it from InF₃ alone) and 0.33 eV (35%) for 4 reactions that form gaseous acetylacetonates. In the first two groups its values mostly lie above the enthalpies. On r²SCAN+rVV10's structures the four shares were 4, 8, 50 and 52% in HSE06-D3(BJ); 11, 10, 39 and 46% in rev-vdW-DF2; 43, 42, 41 and 53% in RPBE; 4, 5, 35 and 24% in ωB97M-V.", "Energies are electronic ones, extrapolated to no smearing, with no zero-point, thermal or entropy terms and no spin–orbit coupling. They hold for this slab and coverage, and the slab's size wasn't varied for this case."], "doubts": ["Some of these results are doubtful; see the notes after them."], "reacting_bonds": {"site_and_mechanism": "Ga goes to a terminal F of the same Sn atom", "bonds_to_form": ["C152–Sn13", "Ga151–F79"], "bonds_to_break": ["Ga151–C152"], "bonds_free_to_break_or_stay": ["F79–Sn13"]}, "outcome": "One saddle was found on the path. This path's largest rise is from the path's end to the products apart. Off this path, a larger rise is the leaving molecule's desorption (with any later settling of the surface), after the exchange, from the most strongly bound state that a separate search found.", "values": [{"quantity": "barrier", "definition": "The energy of the saddle less that of the path's start.", "eV": {"r²SCAN+rVV10": 0.41, "HSE06-D3(BJ)": 0.47, "rev-vdW-DF2": 0.53, "RPBE": 0.73}, "agreement": "The slab's 3 methods with dispersion span 0.12 eV, or 29% of r²SCAN+rVV10's value.", "zero_point_term_to_add_eV": {"r²SCAN+rVV10": 0.04}}, {"quantity": "saddle's energy from the gas", "definition": "The energy of the saddle less that of the reactants apart. It's negative where the saddle lies below the gas's level.", "eV": {"r²SCAN+rVV10": -0.15, "HSE06-D3(BJ)": 0.1, "rev-vdW-DF2": 0.08, "RPBE": 1.15}, "agreement": "The slab's 3 methods with dispersion disagree on the sign, and span 0.25 eV, or 167% of r²SCAN+rVV10's value. RPBE, without dispersion, has the opposite sign to r²SCAN+rVV10.", "zero_point_term_to_add_eV": {"r²SCAN+rVV10": 0.08}}, {"quantity": "reverse barrier", "definition": "The energy of the saddle less that of the path's end.", "eV": {"r²SCAN+rVV10": 2.17, "HSE06-D3(BJ)": 2.29, "rev-vdW-DF2": 2.35, "RPBE": 2.49}, "agreement": "The slab's 3 methods with dispersion span 0.18 eV, or 8% of r²SCAN+rVV10's value.", "zero_point_term_to_add_eV": {"r²SCAN+rVV10": -0.05}}, {"quantity": "largest rise", "definition": "Each method's own largest rise from one state to a later one, between the reactants and the products, among the path's states that it calculated. In r²SCAN+rVV10 it's from the path's end to the products apart.", "eV": {"r²SCAN+rVV10": 1.09, "HSE06-D3(BJ)": 0.88, "rev-vdW-DF2": 0.94, "RPBE": 1.15}, "agreement": "The slab's 3 methods with dispersion span 0.21 eV, or 19% of r²SCAN+rVV10's value.", "zero_point_term_to_add_eV": {"r²SCAN+rVV10": -0.09}}, {"quantity": "adsorption energy", "definition": "The energy of the path's start less that of the reactants apart. It's negative where the gas binds, before it reacts. Only places near the reacting sites were searched.", "eV": {"r²SCAN+rVV10": -0.56, "HSE06-D3(BJ)": -0.37, "rev-vdW-DF2": -0.45, "RPBE": 0.42}, "agreement": "The slab's 3 methods with dispersion agree on the sign, and span 0.19 eV, or 34% of r²SCAN+rVV10's value. RPBE, without dispersion, has the opposite sign to r²SCAN+rVV10.", "zero_point_term_to_add_eV": {"r²SCAN+rVV10": 0.04}}, {"quantity": "reaction energy", "definition": "The energy of the products apart less that of the reactants apart. It's negative where the step releases energy. The surface after was relaxed from this path's end, and may not be in its lowest form.", "eV": {"r²SCAN+rVV10": -1.24, "HSE06-D3(BJ)": -1.31, "rev-vdW-DF2": -1.33, "RPBE": -1.14}, "agreement": "The slab's 3 methods with dispersion agree on the sign, and span 0.09 eV, or 7% of r²SCAN+rVV10's value. RPBE, without dispersion, has the same sign as r²SCAN+rVV10.", "zero_point_term_to_add_eV": {"r²SCAN+rVV10": 0.04}}, {"quantity": "reaction energy before anything leaves", "definition": "The energy of the path's end less that of the reactants apart.", "eV": {"r²SCAN+rVV10": -2.33, "HSE06-D3(BJ)": -2.19, "rev-vdW-DF2": -2.28, "RPBE": -1.34}, "agreement": "The slab's 3 methods with dispersion agree on the sign, and span 0.14 eV, or 6% of r²SCAN+rVV10's value. RPBE, without dispersion, has the same sign as r²SCAN+rVV10.", "zero_point_term_to_add_eV": {"r²SCAN+rVV10": 0.12}}, {"quantity": "desorption energy of what leaves", "definition": "The energy of the products apart less that of the path's end. It includes the surface's relaxation afterwards, and no barrier to it was searched for.", "eV": {"r²SCAN+rVV10": 1.09, "HSE06-D3(BJ)": 0.88, "rev-vdW-DF2": 0.94, "RPBE": 0.2}, "agreement": "The slab's 3 methods with dispersion agree on the sign, and span 0.21 eV, or 19% of r²SCAN+rVV10's value. RPBE, without dispersion, has the same sign as r²SCAN+rVV10.", "zero_point_term_to_add_eV": {"r²SCAN+rVV10": -0.09}}, {"quantity": "energy of the deepest bound state that a separate search found", "definition": "From the reactants apart. The potential proposed it, and DFT relaxed it. The way into it wasn't calculated. In it the exchange is done, and the molecule that is to leave is still adsorbed. It has the bonds Sn13–C152 2.10, Sn16–F79 2.12, F79–Ga151 2.00, F130–Ga151 2.11, Ga151–C156 1.92 and Ga151–C160 1.92 Å.", "eV": {"r²SCAN+rVV10": -2.56, "HSE06-D3(BJ)": -2.37, "rev-vdW-DF2": -2.45, "RPBE": -1.36}, "agreement": "The slab's 3 methods with dispersion agree on the sign, and span 0.19 eV, or 7% of r²SCAN+rVV10's value. RPBE, without dispersion, has the same sign as r²SCAN+rVV10."}, {"quantity": "rise from that state", "definition": "The energy of the leaving gas and the surface after the step, less that state's. It is the leaving molecule's desorption (with any later settling of the surface), after the exchange, from the most strongly bound state that a separate search found. It matters only if the molecule reaches that state. The other values count from the path's own states.", "eV": {"r²SCAN+rVV10": 1.33, "HSE06-D3(BJ)": 1.05, "rev-vdW-DF2": 1.11, "RPBE": 0.21}, "agreement": "The slab's 3 methods with dispersion span 0.28 eV, or 21% of r²SCAN+rVV10's value."}], "rate_constants": {"about": "log₁₀ of rates in s⁻¹ over one saddle at one site, by harmonic transition-state theory. Each takes its method's energies, and r²SCAN+rVV10's quantum vibrations of the atoms that the zero-point terms cover, with those under 50 cm⁻¹ raised to that. The spread is that of the methods with dispersion. It isn't the whole error, since tunnelling, other paths, anharmonic motion and the other atoms' entropy are left out. None is given where a barrier is too low for the theory, or from a molecule that the method binds by under 3kT. They haven't been checked against measurements, and aren't rates of growth or etching.", "tables": [{"of": "From the gas over the saddle. It's for a free site and an ideal gas at 1 Torr, and holds while adsorbed molecules mostly desorb again. None is given where they would mostly fill the site.", "rates": [{"celsius": 150, "log10_per_second": {"r²SCAN+rVV10": -0.2, "HSE06-D3(BJ)": -3.1, "rev-vdW-DF2": -2.9, "RPBE": -15.7}, "spread_in_decades": 2.9}, {"celsius": 250, "log10_per_second": {"r²SCAN+rVV10": -0.3, "HSE06-D3(BJ)": -2.7, "rev-vdW-DF2": -2.5, "RPBE": -12.9}, "spread_in_decades": 2.4}, {"celsius": 350, "log10_per_second": {"r²SCAN+rVV10": -0.4, "HSE06-D3(BJ)": -2.4, "rev-vdW-DF2": -2.2, "RPBE": -10.9}, "spread_in_decades": 2.0}]}, {"of": "From the path's start over the saddle. The molecule can desorb instead, so this doesn't rank gases by how readily they react. Another stretch of the step rises by more than this barrier, so the whole step can be slower.", "rates": [{"celsius": 150, "log10_per_second": {"r²SCAN+rVV10": 6.2, "HSE06-D3(BJ)": 5.6, "rev-vdW-DF2": 4.9, "RPBE": null}, "spread_in_decades": 1.3}, {"celsius": 250, "log10_per_second": {"r²SCAN+rVV10": 7.2, "HSE06-D3(BJ)": 6.7, "rev-vdW-DF2": 6.1, "RPBE": null}, "spread_in_decades": 1.1}, {"celsius": 350, "log10_per_second": {"r²SCAN+rVV10": 7.9, "HSE06-D3(BJ)": 7.4, "rev-vdW-DF2": 7.0, "RPBE": null}, "spread_in_decades": 0.9}]}, {"of": "Backwards from the path's end over the saddle. The molecule can desorb instead, so this doesn't rank gases by how readily they react.", "rates": [{"celsius": 150, "log10_per_second": {"r²SCAN+rVV10": -12.8, "HSE06-D3(BJ)": -14.1, "rev-vdW-DF2": -14.9, "RPBE": null}, "spread_in_decades": 2.1}, {"celsius": 250, "log10_per_second": {"r²SCAN+rVV10": -7.9, "HSE06-D3(BJ)": -9.0, "rev-vdW-DF2": -9.6, "RPBE": null}, "spread_in_decades": 1.7}, {"celsius": 350, "log10_per_second": {"r²SCAN+rVV10": -4.6, "HSE06-D3(BJ)": -5.5, "rev-vdW-DF2": -6.1, "RPBE": null}, "spread_in_decades": 1.5}]}]}, "states": {"about": "All of these are r²SCAN+rVV10's, unless a key names another method. An atom's number is its place in the cell, and a bonded neighbour is any atom within about 1.3 times the sum of the covalent radii, which at a saddle can be a mere contact. Energies count from the surface before the step, with any arriving gas far away. An imaginary wavenumber is from DFT's curvature along a direction that the optimiser's model gave, so its size is a lower limit. Stiff vibrations are the harmonic ones above 1300 cm⁻¹, of the atoms around the reacting bonds alone. A slab's gap and edges are those of the whole thin slab at its k-points, surface states and underside included, so they aren't the material's own. Where a molecule has no bound empty level, its LUMO is a state of its box. The dipole is the whole cell's, and is positive where its positive end is on top.", "in_order": [{"state": "the surface before the step", "is": "a minimum", "lengths_Å": {"F79–Sn13": 1.87}, "bonded_neighbours_Å": {"Sn13": "F79 1.87, F80 1.89, F117 2.03, F78 2.03, F83 2.03, F92 2.03", "F79": "Sn13 1.87"}, "bader_charges_e": {"Sn13": 2.87, "F79": -0.66}, "gap_eV": {"r²SCAN+rVV10": 4.47, "HSE06-D3(BJ)": 5.94}, "band_edges_from_the_vacuum_eV": {"r²SCAN+rVV10": {"highest_filled": -11.32, "lowest_empty": -6.85}, "HSE06-D3(BJ)": {"highest_filled": -12.55, "lowest_empty": -6.61}}, "dipole_e_Å": 0.0}, {"state": "the arriving gas", "is": "a molecule of GaC₃H₉", "lengths_Å": {"Ga151–C152": 1.96}, "bonded_neighbours_Å": {"Ga151": "C152 1.96, C160 1.96, C156 1.96", "C152": "H153 1.09, H154 1.09, H155 1.09, Ga151 1.96"}, "bader_charges_e": {"Ga151": 1.31, "C152": -0.41}, "homo_lumo_gap_eV": {"r²SCAN+rVV10": 5.43, "HSE06-D3(BJ)": 6.16}}, {"state": "the path's start", "is": "a minimum", "energy_eV": -0.56, "lengths_Å": {"C152–Sn13": 4.15, "Ga151–F79": 2.32, "Ga151–C152": 1.97, "F79–Sn13": 1.9}, "bonded_neighbours_Å": {"Sn13": "F80 1.89, F79 1.90, F117 2.02, F83 2.02, F92 2.02, F78 2.03", "F79": "Sn13 1.90, Ga151 2.32", "Ga151": "C160 1.97, C152 1.97, C156 1.98, F79 2.32", "C152": "H154 1.09, H155 1.09, H153 1.10, Ga151 1.97"}, "bader_charges_e": {"Sn13": 2.87, "F79": -0.71, "Ga151": 1.36, "C152": -0.39, "sum over the atoms from the gas": 0.16}, "gap_eV": {"r²SCAN+rVV10": 0.15, "HSE06-D3(BJ)": 0.39}, "dipole_e_Å": 0.35}, {"state": "the saddle", "is": "a saddle", "energy_eV": -0.15, "lengths_Å": {"C152–Sn13": 2.99, "Ga151–F79": 2.19, "Ga151–C152": 2.04, "F79–Sn13": 1.93}, "angles_deg": {"Ga151–C152–Sn13": 79, "F79–Sn13–C152": 70, "C152–Ga151–F79": 89, "Sn13–F79–Ga151": 105}, "imaginary_wavenumber_per_cm": 117, "bonded_neighbours_Å": {"Sn13": "F80 1.90, F79 1.93, F117 2.04, F78 2.06, F83 2.06, F92 2.08", "F79": "Sn13 1.93, Ga151 2.19", "Ga151": "C156 1.94, C160 1.95, C152 2.04, F79 2.19", "C152": "H154 1.09, H153 1.09, H155 1.10, Ga151 2.04"}, "bader_charges_e": {"Sn13": 2.8, "F79": -0.71, "Ga151": 1.38, "C152": -0.48}, "gap_eV": {"r²SCAN+rVV10": 0.87, "HSE06-D3(BJ)": 1.67}, "dipole_e_Å": 0.51}, {"state": "the path's end", "is": "a minimum", "energy_eV": -2.33, "lengths_Å": {"C152–Sn13": 2.11, "Ga151–F79": 1.95, "Ga151–C152": 3.62, "F79–Sn13": 2.21}, "bonded_neighbours_Å": {"Sn13": "F80 1.90, F92 2.12, F78 2.19, F79 2.21, F83 2.22, F117 2.23, C152 2.11", "F79": "Ga151 1.95, Sn13 2.21", "Ga151": "C156 1.92, C160 1.94, F79 1.95, F46 2.08", "C152": "H155 1.08, H153 1.09, H154 1.09, Sn13 2.11"}, "bader_charges_e": {"Sn13": 2.46, "F79": -0.78, "Ga151": 1.51, "C152": -0.35}, "gap_eV": {"r²SCAN+rVV10": 2.04, "HSE06-D3(BJ)": 2.88}, "dipole_e_Å": 1.12, "other_bonds_since_the_reactants": "F46–Ga151 formed"}, {"state": "the surface after the step", "is": "a minimum", "lengths_Å": {"C152–Sn13": 2.1}, "stiff_vibrations_per_cm": [1438, 1445, 3056, 3168, 3174], "bonded_neighbours_Å": {"Sn13": "F80 1.89, F117 2.09, F92 2.09, F78 2.09, F83 2.09, C152 2.10", "C152": "H155 1.09, H154 1.09, H153 1.09, Sn13 2.10"}, "bader_charges_e": {"Sn13": 2.47, "C152": -0.37}, "gap_eV": {"r²SCAN+rVV10": 3.84, "HSE06-D3(BJ)": 4.76}, "band_edges_from_the_vacuum_eV": {"r²SCAN+rVV10": {"highest_filled": -10.12, "lowest_empty": -6.28}, "HSE06-D3(BJ)": {"highest_filled": -10.79, "lowest_empty": -6.03}}, "dipole_e_Å": 0.51}, {"state": "the leaving gas", "is": "a molecule of GaC₂H₆F", "lengths_Å": {"Ga151–F79": 1.77}, "bonded_neighbours_Å": {"F79": "Ga151 1.77", "Ga151": "F79 1.77, C156 1.94, C160 1.94"}, "bader_charges_e": {"F79": -0.76, "Ga151": 1.49}, "homo_lumo_gap_eV": {"r²SCAN+rVV10": 5.88, "HSE06-D3(BJ)": 6.65}}]}, "structures": {"about": "Positions in Å of the reacting groups and the atoms that hold them, with the vacuum along +z. The minima and saddles are r²SCAN+rVV10's. The slab is periodic in its plane, so two bonded atoms may be printed a cell apart.", "the path's start": "Sn13 6.42 -0.01 15.51; F46 10.28 -1.33 17.42; F78 7.06 1.92 15.66; F79 6.36 -0.17 17.40; F80 6.44 0.04 13.62; F83 8.34 -0.63 15.59; F92 5.78 -1.92 15.49; F117 4.51 0.64 15.58; Ga151 6.80 1.21 19.21; C152 5.41 2.50 18.66; H153 5.37 2.56 17.57; H154 4.42 2.19 19.01; H155 5.62 3.50 19.04; C156 6.30 -0.13 20.56; H157 6.14 0.38 21.51; H158 5.36 -0.61 20.28; H159 7.07 -0.89 20.68; C160 8.70 1.39 18.70; H161 9.30 0.56 19.07; H162 8.79 1.41 17.61; H163 9.12 2.33 19.06", "the saddle": "Sn13 6.40 0.04 15.79; F46 10.29 -1.33 17.40; F78 7.26 1.89 15.58; F79 6.64 -0.76 17.53; F80 6.36 0.10 13.89; F83 8.35 -0.59 15.57; F92 5.74 -1.91 15.46; F117 4.40 0.45 15.72; Ga151 6.94 0.93 18.90; C152 5.47 1.93 17.90; H153 5.37 2.33 16.89; H154 4.51 1.52 18.21; H155 5.65 2.84 18.50; C156 6.20 0.23 20.56; H157 5.98 1.05 21.25; H158 5.27 -0.31 20.37; H159 6.91 -0.44 21.05; C160 8.82 1.28 18.50; H161 9.46 0.52 18.95; H162 9.03 1.31 17.43; H163 9.10 2.26 18.91", "the path's end": "Sn13 6.50 -0.09 16.04; F46 10.32 -1.52 17.40; F78 7.04 1.98 15.57; F79 7.55 -1.63 17.23; F80 6.66 -0.30 14.16; F83 8.70 -0.08 15.75; F92 5.41 -1.90 15.83; F117 4.49 0.62 15.40; Ga151 8.74 -1.41 18.76; C152 5.87 0.62 17.92; H153 5.14 1.41 17.74; H154 5.42 -0.22 18.44; H155 6.74 1.00 18.45; C156 8.65 -3.10 19.68; H157 8.59 -2.94 20.75; H158 7.77 -3.65 19.35; H159 9.53 -3.71 19.45; C160 9.08 0.46 19.14; H161 10.11 0.53 19.49; H162 8.99 1.09 18.26; H163 8.44 0.85 19.92", "the deeper bound state": "Sn13 6.46 -0.02 15.76; Sn16 5.10 -3.73 15.83; F78 7.06 1.98 15.51; F79 4.13 -2.24 16.99; F80 6.43 -0.09 13.87; F83 8.50 -0.48 15.68; F92 6.30 -2.09 15.76; F117 4.45 0.64 15.54; F130 1.41 -2.43 17.36; Ga151 3.08 -2.80 18.59; C152 6.37 0.15 17.85; H153 5.33 0.21 18.13; H154 6.84 -0.74 18.26; H155 6.91 1.05 18.13; C156 3.23 -1.21 19.66; H157 3.01 -0.33 19.06; H158 2.53 -1.25 20.50; H159 4.24 -1.13 20.07; C160 2.77 -4.70 18.66; H161 1.80 -4.88 19.13; H162 2.74 -5.14 17.66; H163 3.55 -5.21 19.22"}, "notes_on_the_results": {"doubts": ["In the path's start the gap has closed, or nearly, so electrons have probably moved in a way that this functional and cell describe poorly."]}, "run_times": ["search for a molecule's low forms with the learned potential OrbMol-v2, 2 runs (10 to 13 atoms): 24 to 27 s each on 8 vCPUs (AMD EPYC).", "search for the step's paths with the learned potential PET-MAD and D3(BJ) (163 atoms): 8,232 s on 16 vCPUs (Intel Xeon).", "r²SCAN+rVV10 relaxation, with the learned potential PET-MAD choosing the steps, 11 runs (150 to 163 atoms): 49 to 305 s each on 16 vCPUs (AMD EPYC, Intel Xeon).", "r²SCAN+rVV10 single point, with a search for lower electronic states, 14 runs (150 to 163 atoms): 83 to 550 s each on 16 vCPUs (AMD EPYC, Intel Xeon).", "r²SCAN+rVV10 relaxation of a molecule in the DFT code, with the learned potential PET-MAD choosing the steps, 3 runs (10 to 13 atoms): 33 to 75 s each on 8 vCPUs (AMD EPYC, Intel Xeon).", "r²SCAN+rVV10 single point of a molecule in the DFT code, with a search for lower electronic states, 5 runs (10 to 13 atoms): 36 to 119 s each on 8 vCPUs (AMD EPYC, Intel Xeon).", "r²SCAN+rVV10 search for saddles and their ends in the DFT code, with the learned potential PET-MAD choosing the steps (163 atoms): 2,205 s on 16 vCPUs (Intel Xeon).", "rev-vdW-DF2 single point of a molecule in the DFT code, with a search for lower electronic states, 4 runs (10 to 13 atoms): 23 to 47 s each on 8 vCPUs (AMD EPYC, Intel Xeon).", "RPBE single point of a molecule in the DFT code, with a search for lower electronic states, 4 runs (10 to 13 atoms): 14 to 22 s each on 8 vCPUs (AMD EPYC, Intel Xeon).", "HSE06-D3(BJ) single point of a molecule in the DFT code, with a search for lower electronic states, 3 runs (10 to 13 atoms): 41 to 106 s each on 8 vCPUs (AMD EPYC, Intel Xeon).", "rev-vdW-DF2 single point, with a search for lower electronic states, 4 runs (150 to 163 atoms): 56 to 118 s each on 16 vCPUs (AMD EPYC, Intel Xeon).", "RPBE single point, with a search for lower electronic states, 4 runs (150 to 163 atoms): 42 to 80 s each on 16 vCPUs (AMD EPYC).", "HSE06-D3(BJ) single point, with a search for lower electronic states, 3 runs (150 to 153 atoms): 15 to 25 s each on one H200.", "rev-vdW-DF2 single points on 4 structures in the DFT code, with a search for lower electronic states (163 atoms): 876 s on 16 vCPUs (Intel Xeon).", "RPBE single points on 4 structures in the DFT code, with a search for lower electronic states (163 atoms): 531 s on 16 vCPUs (Intel Xeon).", "HSE06-D3(BJ) single points on 4 structures in the DFT code, with a search for lower electronic states (163 atoms): 88 s on one H100.", "r²SCAN+rVV10 force constants by finite differences in the DFT code, 5 runs (150 to 163 atoms): 397 to 2,906 s each on 16 vCPUs (AMD EPYC, Intel Xeon).", "r²SCAN+rVV10 force constants by finite differences in the DFT code, 2 runs (10 to 13 atoms): 337 to 925 s each on 8 vCPUs (AMD EPYC, Intel Xeon).", "search for bound states with the learned potential PET-MAD and D3(BJ) (163 atoms): 780 s on 16 vCPUs (AMD EPYC).", "HSE06-D3(BJ) single point, with a search for lower electronic states (163 atoms): 24 s on one H100.", "ωB97M-V single point, with a search for lower electronic states (163 atoms): 64 s on one H100.", "ωB97M-V single point, with a search for lower electronic states, 2 runs (150 to 153 atoms): 40 to 49 s each on one H200.", "search for low forms with the learned potential PET-MAD and D3(BJ) (153 atoms): 5,844 s on 16 vCPUs (AMD EPYC).", "r²SCAN+rVV10 relaxation of a molecule in the DFT code, with the learned potential OrbMol-v2 choosing the steps, 2 runs (10 to 13 atoms): 18 to 20 s each on 16 vCPUs (AMD EPYC).", "HSE06-D3(BJ) single point of a molecule in the DFT code, with a search for lower electronic states (13 atoms): 14 s on one H200.", "ωB97M-V single point of a molecule in the DFT code, with a search for lower electronic states, 2 runs (10 to 13 atoms): 19 to 20 s each on one H200.", "a run of the DFT code that needed more memory (10 atoms): 65 s on 8 vCPUs (AMD EPYC)."]}